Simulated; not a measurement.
{"formula": "KNa4FeO4", "space_group": "Pbca", "property": "refractive index and optical absorption", "method": {"name": "r²SCAN+U by independent particles, moved to HSE06's gap, without excitons, local fields, phonons or spin–orbit coupling", "program": "dft", "known_error": "We have no test on magnets, and in our tests on 54 other crystals with direct gaps over 1.2 eV, it missed the refractive index measured below the gap by 3% on average."}, "notes": ["In a magnet one shift for all transitions is crude, and those within an ion's own shell, which colour many such crystals, are missing.", "The onsets share the error of HSE06's gap. In our tests on 44 magnetic insulators of 3d metals, HSE06 missed the measured gap, mostly an edge of absorption, by 0.7 eV on average, and was usually too wide.", "The remaining notes are on the crystal's structure and ground state.", "In our tests on oxides, the gap in r²SCAN with a U missed measured ones by 0.5 eV on average, and was about as often too wide as too narrow.", "r²SCAN+U can choose the wrong magnetic order, or give one to a crystal that really has none."], "values": {"refractive_index_at_long_wavelengths": 1.69, "electronic_permittivity": 2.86, "refractive_index_at_589_nm": 1.74, "refractive_index_at_589_nm_by_polarisation": {"along a": 1.74, "along b": 1.73, "along c": 1.75}, "birefringence_at_long_wavelengths": 0.018, "birefringence_at_589_nm": 0.021, "abbe_number": 20, "onset_of_direct_absorption_at_1_per_μm_eV": 3.64, "onset_above_band_gap_eV": 0.04, "onset_of_direct_absorption_at_10_per_μm_eV": 5.03, "direct_absorption_at_589_nm_per_μm": 0, "efficiency_of_an_ideal_solar_cell_0.5_μm_thick_by_direct_absorption_percent": 0.7}, "structure": {"cell": {"a": 5.963, "b": 18.743, "c": 10.49}, "sites": [["K", "8c", 0.0934, 0.0032, 0.1558], ["Na", "8c", 0.0672, 0.7478, 0.0746], ["Na", "8c", 0.0776, 0.6772, 0.3253], ["Na", "8c", 0.0943, 0.0671, 0.4434], ["Na", "8c", 0.1058, 0.1452, 0.6955], ["Fe", "8c", 0.1996, 0.1284, 0.9621], ["O", "8c", 0.1171, 0.6262, 0.5378], ["O", "8c", 0.1638, 0.5484, 0.8849], ["O", "8c", 0.2024, 0.6359, 0.1345], ["O", "8c", 0.2089, 0.7106, 0.8693]], "relaxed_in": "r²SCAN+U (U = 2.5 eV on Fe)", "starting_structure": "a calculated one from the Materials Project"}, "ground_state": {"method": "r²SCAN+U", "program": "dft", "energy_above_hull_meV_per_atom": 0, "magnetic_order": "antiferromagnetic"}, "notes_on_the_results": {"notes": ["Every transition is moved up by 0.90 eV, which makes the least direct gap 3.59 eV, as in HSE06. That is also its band gap.", "The transition across r²SCAN+U's least direct gap, at Γ, is allowed: its Kane energy 2|p|²/m is 1.03 eV, as a mean over polarisations (1.8 along a, 1.1 along b and 0.20 along c). That is summed over the 4 transitions within about 0.03 eV of the lowest.", "Some polarisation reaches 1 per μm at 3.62 eV, and at 3.81 eV all of them do, a spread of 0.18 eV. By axis, it is first reached at 3.62 eV along a, 3.62 eV along b and 3.81 eV along c.", "Up to 11 eV, the mean ε₂, smoothed by 0.1 eV, has peaks of 2.7 at 5.3 eV, 3.0 at 6.9 eV, 3.3 at 7.7 eV and 1.9 at 9.4 eV."]}, "run_times": {"this_property": ["HSE06 single point with band energies (80 atoms, 6 k-points, bands at 1 k-point, spin-polarised): 1.7 min on 32 vCPUs (AMD EPYC).", "r²SCAN+U single point with independent-particle optics (80 atoms, 36 k-points, 18-point k-mesh for the optics, 625 bands, k·p interpolation between the k-points, spin-polarised): 6.1 min on 16 vCPUs (AMD EPYC).", "r²SCAN+U single point with independent-particle optics (80 atoms, 36 k-points, 1 k-point for the optics, 166 empty bands, spin-polarised): 11 min on 16 vCPUs (AMD EPYC).", "Together these used 5.4 vCPU-hours."]}}